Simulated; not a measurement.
{"formula": "C9H17NO4", "space_group": "P2_1", "property": "relaxed structure and formation energy", "method": {"name": "r²SCAN+rVV10", "program": "dft", "known_error": "On molecular and organic crystals with hydrogen in our tests, none with a Hubbard U, it put 14 formation energies 0.1 eV per atom below their measured enthalpies, and made volumes 5% too small, on average. Its competing phases and elements may have used any of our builds. Put on one zero, their energies agreed within 0.13 meV per atom in nine of ten, but about one magnetic run in fifty ended in another state."}, "notes": ["The hull is built from a list of measured and predicted phases of these elements, in the same method. Most of those were relaxed by a learned potential and then loosely by DFT, which in a few left the potential's cell as it was.", "The formation energy leaves out zero-point energy, which matters with so much hydrogen.", "The cohesive energy is relative to free atoms, and not to free molecules.", "An organic compound can lie far above the hull and still keep, since its bonds change only over high barriers.", "The groups are judged by their atoms' distances, and leave out bonds to metals.", "A label such as C1 counts that element's sites, in the structure's order.", "The formation energy is relative to graphite, H₂ molecules, O₂ molecules and N₂ molecules.", "Our list of phases has no other structure of this formula, so none was compared.", "In a crystal of molecules, the gap in r²SCAN+rVV10 was typically 35 to 45% narrower than by G₀W₀ in our tests."], "structure": {"cell": {"a": 6.91, "b": 6.718, "c": 10.799, "beta": 108.49}, "sites": [["C", "2a", 0.0069, 0, 0.1744], ["C", "2a", 0.0433, 0.7057, 0.8896], ["C", "2a", 0.101, 0.3138, 0.6631], ["C", "2a", 0.1752, 0.341, 0.5455], ["C", "2a", 0.1947, 0.8007, 0.8274], ["C", "2a", 0.2627, 0.6211, 0.7638], ["C", "2a", 0.3496, 0.6588, 0.6534], ["C", "2a", 0.3617, 0.9151, 0.9279], ["C", "2a", 0.3687, 0.4655, 0.5833], ["H", "2a", 0.0444, 0.7335, 0.3658], ["H", "2a", 0.0748, 0.3828, 0.8931], ["H", "2a", 0.1162, 0.6898, 0.9948], ["H", "2a", 0.0585, 0.4195, 0.4678], ["H", "2a", 0.0932, 0.2969, 0.1272], ["H", "2a", 0.1038, 0.1153, 0.415], ["H", "2a", 0.1129, 0.9028, 0.749], ["H", "2a", 0.1697, 0.9658, 0.2073], ["H", "2a", 0.2143, 0.2256, 0.7376], ["H", "2a", 0.2488, 0.7612, 0.5823], ["H", "2a", 0.2903, 1.0265, 0.9738], ["H", "2a", 0.3747, 0.5331, 0.84], ["H", "2a", 0.4453, 0.8113, 1.0048], ["H", "2a", 0.4276, 0.3302, 0.3626], ["H", "2a", 0.4656, 0.4274, 0.1828], ["H", "2a", 0.4916, 0.3763, 0.6504], ["H", "2a", 0.447, 0.0705, 0.5114], ["O", "2a", 0.2151, 0.1527, 0.4986], ["O", "2a", 0.4158, 0.5091, 0.4671], ["O", "2a", 0.4533, 0.2458, 0.2942], ["O", "2a", 0.4954, 1.0205, 0.875], ["N", "2a", 0.0709, 0.5086, 0.7138]], "relaxed_in": "r²SCAN+rVV10", "before_relaxation": {"source": "a measured one from the Crystallography Open Database", "space_group": "P2_1", "cell": {"a": 7.172, "b": 6.908, "c": 10.864, "beta": 107.34}, "sites": [["C", "2a", 0.0145, 0, 0.1834], ["C", "2a", 0.0291, 0.6989, 0.8761], ["C", "2a", 0.101, 0.3116, 0.6604], ["C", "2a", 0.1799, 0.3369, 0.5452], ["C", "2a", 0.1903, 0.7838, 0.8254], ["C", "2a", 0.2548, 0.61, 0.7609], ["C", "2a", 0.3431, 0.6447, 0.6523], ["C", "2a", 0.3445, 0.8831, 0.9317], ["C", "2a", 0.3671, 0.4555, 0.5855], ["H", "2a", 0.0211, 0.7404, 0.3657], ["H", "2a", 0.0457, 0.4004, 0.8787], ["H", "2a", 0.0737, 0.69, 0.9695], ["H", "2a", 0.0825, 0.4047, 0.476], ["H", "2a", 0.0867, 0.2797, 0.1492], ["H", "2a", 0.1266, 0.1193, 0.4395], ["H", "2a", 0.1311, 0.8798, 0.7587], ["H", "2a", 0.1543, 0.9772, 0.214], ["H", "2a", 0.1937, 0.2389, 0.7279], ["H", "2a", 0.2587, 0.7327, 0.589], ["H", "2a", 0.2814, 0.9736, 0.9748], ["H", "2a", 0.3454, 0.5312, 0.8274], ["H", "2a", 0.4109, 0.7869, 0.9946], ["H", "2a", 0.446, 0.3026, 0.349], ["H", "2a", 0.466, 0.4108, 0.1527], ["H", "2a", 0.4704, 0.3783, 0.6444], ["H", "2a", 0.4765, 0.0554, 0.5101], ["O", "2a", 0.2204, 0.154, 0.4994], ["O", "2a", 0.4205, 0.4948, 0.471], ["O", "2a", 0.4696, 0.232, 0.2948], ["O", "2a", 0.4856, 0.9845, 0.8884], ["N", "2a", 0.0698, 0.5013, 0.7085]]}}, "values": {"formation_energy_eV_per_atom": -0.368, "energy_above_hull_meV_per_atom": 156, "cohesive_energy_eV_per_atom": 4.41, "band_gap_eV": 5.6, "gap_is_direct": true, "least_direct_gap_eV": 5.6, "density_g_per_cm3": 1.42, "volume_Å3_per_atom": 7.67, "magnetic_order": "none", "covalent_groups_of_non_metals_per_formula_unit": {"C9H17NO4": 1}, "dimensions_of_bonding": 0, "is_polar": true, "nearest_neighbours_Å": {"H–O": 0.98, "C–H": 1.09, "C–N": 1.46}, "neighbours": {"C1 and C3": "2 H at 1.09 to 1.10 Å (109° apart), 1 N at 1.46 to 1.47 Å and 1 C at 1.52 to 1.53 Å (N–C–C 104 to 109°)", "C2": "2 H at 1.09 Å (109° apart) and 2 C at 1.53 and 1.55 Å (C–C–C 105°)", "C4, C7 and C9": "1 H at 1.10 Å, 1 O at 1.42 Å and 2 C at 1.52 to 1.53 Å", "C5": "1 H at 1.10 Å and 3 C (1 at 1.52, 1 at 1.53 and 1 at 1.55 Å)", "C6": "1 H at 1.10 Å, 1 N at 1.47 Å and 2 C at 1.52 and 1.53 Å", "C8": "2 H at 1.10 Å (107° apart), 1 O at 1.42 Å and 1 C at 1.52 Å (O–C–C 114°)", "H1, H2, H3, H4, H5, H7, H8, H9, H10, H11, H12, H13 and H16": "1 C at 1.09 to 1.10 Å", "H6": "1 O at 1.01 Å, facing 1 N at 1.69 Å (O–H···N 169°)", "H14, H15 and H17": "1 O at 0.98 to 0.99 Å, facing 1 O at 1.66 to 1.73 Å (O–H···O 167 to 170°)", "O1, O2, O3 and O4": "1 H at 0.98 to 1.01 Å and 1 C at 1.42 Å", "N": "3 C (1 at 1.46 and 2 at 1.47 Å)"}, "lowest_mixture_of_other_formulas": [{"formula": "H2O", "space_group": "R-3", "share_of_atoms": 0.29, "formation_energy_eV_per_atom": -1.067, "structure_is_from": "the Materials Project"}, {"formula": "CH4", "space_group": "I-43m", "share_of_atoms": 0.242, "formation_energy_eV_per_atom": -0.258, "structure_is_from": "the Materials Project"}, {"formula": "C", "share_of_atoms": 0.242}, {"formula": "NH3·H2O", "space_group": "Pbca", "share_of_atoms": 0.226, "formation_energy_eV_per_atom": -0.675}], "energy_above_that_mixture_meV_per_atom": 156}, "measured": ["Measured at an unlisted temperature: a = 7.172 Å, b = 6.908 Å, c = 10.864 Å and β = 107.34° (Vyavahare et al., Journal of medicinal chemistry, 2007; COD 1505034). The relaxed volume is 7.5% smaller. In the measured cell, the relaxed fractional coordinates put every atom but H within 0.25 Å of its measured place, and every H within 0.36 Å. A measured place of H is often rough, above all where it was found with X-rays, which hardly see H and put it too near the atom that it is bonded to."], "notes_on_the_results": {"notes": ["DFT reaches this structure both by itself and after a learned potential has taken the relaxation's first steps. No distortion of lower symmetry was looked for, except any that an order of spins or orbitals brings, so the crystal may be unstable against one.", "Its volume ends 7% smaller than in the measured structure from which it began. The calculation leaves out thermal and zero-point expansion.", "The strongest bonds, judged by their lengths, form separate C₉H₁₇O₄N groups, and the shortest contact between those is H–O at 1.66 Å. Between atoms other than H it is O–O at 2.64 Å.", "No moments survive from a start with parallel spins.", "The band gap is direct, at the zone-boundary point k = (0.5, 0, −0.5). Here k is in the reciprocal axes of the conventional cell."]}, "run_times": {"relaxation_and_ground_state": ["The learned potential PET-MAD, first guess at the structure, which DFT may not use (62 atoms): 37 s on 4 vCPUs (Intel Xeon).", "r²SCAN+rVV10 single point, 2 runs (62 atoms, 24 k-points, spin-polarised): 15 s each on 16 vCPUs (AMD EPYC).", "r²SCAN+rVV10 relaxation, 4 runs (62 atoms): from 17 s (12 k-points, 7 steps) to 26 s (24 k-points, 11 steps) on 16 vCPUs (AMD EPYC), summing to 89 s.", "r²SCAN+rVV10 single point with band energies, 2 runs (62 atoms, 24 k-points): 13 s (bands at 25 k-points) and 32 s (bands at 75 k-points) on 16 vCPUs (AMD EPYC).", "Together these used 46 vCPU-minutes."]}}